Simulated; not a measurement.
{"formula": "Rh2WO6", "space_group": "P4_2/mnm", "property": "plasma frequency and Fermi velocity", "method": {"name": "r²SCAN", "program": "The DFT code and BoltzTraP2 26.3.1", "known_error": "In our tests on 28 metals, its plasma frequencies missed the measured ones by 13% in the median and were mostly too high, most of all in the magnets Fe and FeSn, at 1.7 and 2.6 times the measured."}, "notes": ["BoltzTraP2 interpolated the bands from 256 irreducible k-points. The sums over the Fermi surface are at 300 K, without spin–orbit coupling. The plasma frequency is Drude's, unscreened. All electrons are taken to have one mean free path λ, which isn't calculated. Correlations that make electrons heavier are left out."], "caution": "Some of these results are doubtful; see the notes after them.", "values": {"plasma_frequency_eV": 0.23, "rms_fermi_velocity_1e5_m_per_s": 1.2, "resistivity_times_mean_free_path_1e-16_ohm_m2": null, "lowest_plasma_frequency_eV": 0.23, "highest_plasma_frequency_eV": 0.24, "resistivity_times_mean_free_path_along_best_axis_1e-16_ohm_m2": null, "resistivity_times_mean_free_path_along_worst_axis_1e-16_ohm_m2": null}, "structure": {"cell": {"a": 4.619, "c": 9.093}, "sites": [["Rh", "4e", 0, 0, 0.3318], ["W", "2a", 0, 0, 0], ["O", "4f", 0.2999, 0.2999, 0], ["O", "8j", 0.3041, 0.3041, 0.344]], "relaxed_in": "r²SCAN", "starting_structure": "a calculated one from the Materials Cloud three-dimensional crystals database, as copied in the data set Massive Atomic Diversity"}, "ground_state": {"method": "r²SCAN", "program": "dft", "energy_above_hull_meV_per_atom": 0, "magnetic_order": "none"}, "notes_on_the_results": {"notes": ["The plasma frequency is 0.24 eV in the ab plane and 0.23 along c, with a root mean square of 0.23. On their own k-mesh, these sums have 0.016 states per eV and atom at the Fermi level.", "The resistivity times λ is 1200 × 10⁻¹⁶ Ω m² in all directions. A product of over 999 isn't given as a value, since it is only rough, and the k-mesh's noise can make it far too low.", "In this method it has few carriers, whose number rests on a slight overlap of the bands, so these figures are only rough.", "The remaining notes are on the crystal's structure and ground state.", "The ground state's bands, in r²SCAN, touch or overlap only slightly, and that functional can close a real gap."]}, "run_times": {"this_property": ["r²SCAN single point with band energies, 5 runs (18 atoms, 216 k-points): from 8 s (bands at 50 k-points) to 32 s (bands at 320 k-points) on 16 vCPUs (AMD EPYC), summing to 84 s.", "BoltzTraP2, band interpolation and Boltzmann transport, 3 runs (18 atoms, 5 bands): from 3 s (50 irreducible k-points) to 3 s (256 irreducible k-points) on 4 vCPUs (AMD EPYC), summing to 9 s.", "Together these used 23 vCPU-minutes."]}}